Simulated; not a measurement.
{"formula": "MgZn2O3", "space_group": "Imm2", "property": "point defect", "of": {"defect": "interstitial Zn"}, "method": {"name": "HSE06 supercell at one k-point, with the atoms held where r²SCAN left them after a search in PBEsol, and corrected for its size", "program": "VASP 6.6.1, with our DFT code for the band gap and the permittivities, and pydefect 0.10.1 for the correction"}, "notes": ["Charges from +2 to 0 were calculated, in a supercell of 54 atoms whose images lie 9.6 Å apart. There, at one mean-value k-point, away from Γ, VASP relaxed six defect structures with PBEsol, and then, with r²SCAN, the best at each charge that the defect held. A relaxation stops, often at its first step in the second functional, once it is predicted to gain under 4 meV more in the first or 8 meV in the second, and that gain is counted. One that runs out of steps may have up to 50 meV left. The size correction (after Kumagai and Oba) uses a static permittivity of 7.5 to 7.8 by axis.", "Only its likeliest places were calculated, so a lower one may have been missed.", "The remaining notes are on the crystal's structure and ground state.", "The gap of an oxide of Zn, Cd, In or tetravalent Sn in r²SCAN is often half the real one."], "caution": "Some of these results are doubtful; see the notes after them.", "structure": {"cell": {"a": 3.231, "b": 9.662, "c": 4.536}, "sites": [["Mg", "2a", 0, 0, 0], ["Zn", "4d", 0, 0.3333, 0.9961], ["O", "2b", 0, 0.5, 0.7443], ["O", "4d", 0, 0.1656, 0.7481]], "relaxed_in": "r²SCAN", "starting_structure": "a calculated one from the Alexandria database"}, "values": {"stable_charges": null, "transition_levels": null}, "ground_state": {"method": "r²SCAN", "program": "our DFT code", "energy_above_hull_meV_per_atom": 47, "magnetic_order": "none"}, "notes_on_the_results": {"notes": ["VASP then ran HSE06 on three of the defect's structures and on the perfect cell, with the atoms held. Those are the states that were stable in r²SCAN or might become so, and the hybrid hasn't tested any other charge. The valence-band top is the perfect cell's highest level, moved by r²SCAN's step from its k-point to the true top, and the gap of 3.2 eV is HSE06's by our DFT code.", "Its levels in HSE06 aren't settled, since at a charge of +1 a carrier has a wide orbital, which in so small a cell gains up to 0.2 eV too much by exchange with itself.", "Counting from the valence-band top, the study from r²SCAN's energies, in the same gap, has (+2/+1) at 3.09 eV; (+1/0) not settled.", "These further numbers aren't settled. By HSE06's own states, at +2, +1 and 0, (+2/+1) lies 0.30 eV below the conduction-band bottom. The energy of so spread an electron depends on the cell. At its one k-point, the perfect crystal's lowest empty level lies 0.97 eV above the conduction-band bottom, and the electron gains up to 0.21 eV by exchange with itself."], "on_the_method": {"known_error": "This sort of defect wasn't checked systematically, but donors' levels deeper than 0.1 eV were 0.3 eV from measured ones on average, and anion vacancies' 0.5 eV."}}, "run_times": {"this_property": ["Our DFT code, r²SCAN single point (6 atoms, 128 k-points): 6 s on 4 vCPUs (AMD EPYC).", "Our DFT code, HSE06 single point with band energies (6 atoms, 135 k-points, bands at 1 k-point): 20 s on 16 vCPUs (AMD EPYC).", "Our DFT code, r²SCAN single point with band energies (6 atoms, 243 k-points, bands at 4 k-points): 9 s on 4 vCPUs (AMD EPYC).", "Our DFT code, r²SCAN DFPT Γ-point phonons, permittivity and Born charges with their ground state (6 atoms, 192 k-points, further k-points of its own for the field's response): 48 s on 4 vCPUs (Intel Xeon 6975P-C).", "pydefect, finite-size charge corrections, 8 runs: 2 to 3 s each on 4 vCPUs, summing to 19 s.", "Its runs, timed or not, include those on the perfect crystal, and the semilocal search for the defect's structures."]}}